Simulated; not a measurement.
{"formula": "C12H32Cl2CuN4O8", "space_group": "P-1", "property": "refractive index and optical absorption", "method": {"name": "r²SCAN+rVV10 by independent particles, moved to HSE06's gap, without excitons, local fields, phonons or spin–orbit coupling", "program": "dft", "known_error": "We have no test on magnets, and in our tests on 54 other crystals with direct gaps over 1.2 eV, it missed the refractive index measured below the gap by 3% on average."}, "notes": ["In a magnet one shift for all transitions is crude, and those within an ion's own shell, which colour many such crystals, are missing.", "The onsets share the error of HSE06's gap. In our tests on nine magnetic oxides of copper, HSE06's gap was always wider than the measured one, by 1.4 eV on average.", "Coordinates of k are in the reciprocal axes of the conventional cell.", "The remaining notes are on the crystal's structure and ground state.", "Without a U, the gap in r²SCAN+rVV10 of a compound with moments on an open d shell can be several times too narrow.", "r²SCAN+rVV10 can choose the wrong magnetic order, or give one to a crystal that really has none."], "caution": "The crystal's structure or ground state is in some doubt; see the notes after the results.", "structure": {"cell": {"a": 7.693, "b": 8.461, "c": 9.708, "alpha": 65.11, "beta": 66.81, "gamma": 64.48}, "sites": [["N", "2i", 0.0595, 0.1302, 0.7592], ["N", "2i", 0.1496, 0.7685, 0.9413], ["H", "2i", -0.0236, 0.967, 0.7005], ["H", "2i", 0.0446, 0.7102, 0.9663], ["H", "2i", 0.0585, 0.6643, 0.4282], ["H", "2i", 0.1175, 0.5972, 0.2619], ["H", "2i", 0.1729, 0.2981, 0.7826], ["H", "2i", 0.1841, 0.0312, 0.561], ["H", "2i", 0.2522, 0.671, 0.0013], ["H", "2i", 0.2525, 0.3501, 0.4856], ["H", "2i", 0.2732, 0.6977, 0.729], ["H", "2i", 0.3033, 0.8334, 0.2938], ["H", "2i", 0.3419, 0.8058, 0.1134], ["H", "2i", 0.3343, 0.0722, 0.7998], ["H", "2i", 0.3921, 0.8196, 0.7521], ["H", "2i", 0.4198, 0.6128, 0.2676], ["H", "2i", 0.4326, 0.1304, 0.5135], ["H", "2i", 0.455, 0.3027, 0.5558], ["Cu", "1a", 0, 0, 0], ["C", "2i", 0.1041, 0.7079, 0.2991], ["C", "2i", 0.1142, 0.9861, 0.6869], ["C", "2i", 0.2328, 0.1863, 0.732], ["C", "2i", 0.248, 0.809, 0.7708], ["C", "2i", 0.302, 0.7435, 0.2406], ["C", "2i", 0.3486, 0.2455, 0.5614], ["O", "2i", 0.0441, 0.3931, 0.1883], ["O", "2i", 0.2715, 0.1933, 0.0368], ["O", "2i", 0.2961, 0.131, 0.2914], ["O", "2i", 0.3827, 0.3829, 0.0843], ["Cl", "2i", 0.2489, 0.2747, 0.1501]], "relaxed_in": "r²SCAN+rVV10", "starting_structure": "a measured one from the Crystallography Open Database"}, "values": {"refractive_index_at_long_wavelengths": 1.58, "electronic_permittivity": 2.5, "refractive_index_at_589_nm": 1.6, "refractive_index_at_589_nm_by_polarisation": {"at 8° from a": 1.57, "at 34° from b": 1.59, "nearly perpendicular to the ab plane": 1.63}, "birefringence_at_long_wavelengths": 0.044, "birefringence_at_589_nm": 0.054, "abbe_number": 54, "onset_of_direct_absorption_at_1_per_μm_eV": 4.86, "onset_above_band_gap_eV": 1.42, "onset_of_direct_absorption_at_10_per_μm_eV": 4.9, "direct_absorption_at_589_nm_per_μm": 0, "efficiency_of_an_ideal_solar_cell_0.5_μm_thick_by_direct_absorption_percent": 0.0}, "ground_state": {"method": "r²SCAN+rVV10", "program": "dft", "energy_above_hull_meV_per_atom": 435, "magnetic_order": "ferromagnetic", "kind_of_order_is_decided_in_this_method": false}, "notes_on_the_results": {"notes": ["Every transition is moved up by 1.67 eV, which makes the least direct gap 4.72 eV, as in HSE06. The band gap in HSE06 is 3.45 eV, and without a phonon or the flip of a spin nothing is absorbed between the two.", "The transition across r²SCAN+rVV10's least direct gap, at the zone-boundary point k = (0.5, 0.5, 0.5), is forbidden or nearly so: its Kane energy 2|p|²/m is under 0.01 eV. No transition at that point up to 3.0 eV higher has a mean Kane energy of 1 eV.", "Some polarisation reaches 1 per μm at 4.74 eV, and each has done so by 7.38 eV. But they don't all reach it at once until 7.92 eV.", "Up to 12 eV, the mean ε₂, smoothed by 0.1 eV, has peaks of 1.4 at 5.0 eV, 0.56 at 6.0 eV and 2.1 at 10.5 eV.", "The remaining notes are on the crystal's structure and ground state.", "Its volume ends 8% smaller than in the measured structure from which it began. The calculation leaves out thermal and zero-point expansion.", "The magnetic order is undecided, since the lowest states are too close to rank with confidence. The spins lie 7.7 Å or more apart and hardly couple, so they would be paramagnetic at all but the lowest temperatures."]}, "run_times": {"this_property": ["HSE06 single point with band energies (59 atoms, 3×3×3 k-mesh, bands at 7 k-points, spin-polarised): 62 s on 32 vCPUs (AMD EPYC).", "r²SCAN+rVV10 single point with independent-particle optics (59 atoms, 80 k-points, 40-point k-mesh for the optics, 221 bands, k·p interpolation between the k-points, spin-polarised): 1.9 min on 16 vCPUs (AMD EPYC).", "r²SCAN+rVV10 single point with independent-particle optics (59 atoms, 80 k-points, 1 k-point for the optics, 80 empty bands, spin-polarised): 1.9 min on 16 vCPUs (AMD EPYC).", "Together these used 94 vCPU-minutes."]}}